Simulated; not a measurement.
{"step": "CH3CH(CH3)NCCH3* → CH3CH(CH3)NCCH2* + H*", "face": "NiAl(110)", "about": "Part of a network of reactions for the thermal atomic layer deposition of NiAl on itself. The slab was cut from the crystal at rev-vdW-DF2's lattice (a = 2.881 Å), and is 6.2 Å thick, with its lowest 50% of atoms held and Al and Ni outermost. In rev-vdW-DF2 it had the lowest surface energy of 8 endings of 5 low-index faces that aren't polar, each in its smallest cell, at chemical potentials midway between those of the film's equilibria with its two neighbouring solids. In rev-vdW-DF2's tests of this slab with Cl, CO and an adatom, a finer k-mesh than the energies' moved an energy of adsorption by up to 0.02 eV (1.2%), a wider cell (where the site was the same) by 0.01 eV (1.1%), and more held layers by 0.04 eV (2.9%), where the percentages are of those energies' mean size.", "method": "Plane-wave PAW DFT in our DFT code. rev-vdW-DF2 made the structures and vibrations, from starts that learned potentials proposed, and r²SCAN+rVV10, optB88-vdW and RPBE are single points on those structures. optB88-vdW is close kin to rev-vdW-DF2, so their agreement shows little, and RPBE has no dispersion, so it binds large fragments too weakly. A star marks what is adsorbed. Each fragment is alone in its cell on a clean face, where a film that grows is crowded and rough. Energies are electronic, with no zero-point energy unless they say so. The slab is Al32Ni32, with its lowest 32 atoms held, in a cell of 0.94 nm² by 25 Å, with a dipole correction. Its k-mesh is 2×2 shifted for structures and 3×3 for energies, which are extrapolated from a Gaussian smearing of 0.2 eV. Each energy had a search for lower electronic states. rev-vdW-DF2's also tested for a magnet, and the other methods have spin only where it found one. Wavenumbers are with the slab held still, so by the reduced mass the stretch of a bond to one of its atoms is too low, by up to about half where that atom is much the lighter. Reactants and products are each at their lowest found, and apart, from runs that aren't among those timed here. Atoms count as bonded within 1.22 times the sum of their covalent radii plus 0.1 Å, and hollows of different stacking aren't told apart.", "search": "The learned potential PET-MAD began 18 scans and 40 guesses with the bonds half made, and refined the lowest, which it also tried at 24 other places. Another learned potential climbed from 32 copies of the lowest tops. DFT tried 3 of the lowest paths, and a lower one may exist. Moves between sites and conformers are taken to be faster than the step. One calculator jumped between all these structures, which is the likely cause of any warning on its trajectory's energy.", "known_errors": ["Against 15 barriers of small molecules on Ru, Rh, Ir and NiAl, derived from measurements (three are those of functionals that match molecular beams, one of them RPBE), the mean absolute error was 0.41 eV (46% of the mean size) in rev-vdW-DF2, 0.50 (55%) in r²SCAN+rVV10, 0.35 (39%) in optB88-vdW and 0.16 (18%) in RPBE. On average rev-vdW-DF2 put the 7 from the gas 0.56 eV (77%) too low, the 5 splittings on the surface 0.29 eV (31%) too low and the 3 recombinations 0.28 eV (22%) too high. In rev-vdW-DF2, 29 differences between them of over 0.2 eV (0.87 on average) were 58% off, and 86% had the right sign. So rev-vdW-DF2 missed our pass mark (0.2 eV and 25%, with differences under 50% off and 85% right in sign). RPBE met it. Trends between faces are barely tested. No measured case had a halogen, a precursor or a large ligand, or was on Mo or a silicide.", "A random 162 steps were searched again on PET-MAD alone, about three times as hard and from another seed. In rev-vdW-DF2 its top was over 0.1 eV lower (about 14% of a typical barrier) in 24, and that much higher in 11. Only 10 of the lower ones were converged saddles that lead to the products, and those were at most 0.5 eV lower.", "As a test of the program alone, VASP made r²SCAN+rVV10 single points on the same structures for 1099 steps of smaller fragments without spin. Its barriers differed from our DFT code's by a mean 0.004 eV (0.6% of their mean size), and by at most 0.03."], "outcome": "The top is a saddle that was converged on DFT's forces, with a negative curvature along its mode. DFT relaxations from its two sides gave the structures before and after it. Those could stop at 0.05 eV/Å, so either may be a shelf and no true minimum.", "top_above_the_reactants_eV": {"rev-vdW-DF2": 1.08, "r²SCAN+rVV10": 1.04, "optB88-vdW": 1.18, "RPBE": 1.49, "range": "0.45 eV, 38% of their mean size (0.14 eV without RPBE)"}, "reaction_energy_eV": {"rev-vdW-DF2": 0.32, "r²SCAN+rVV10": 0.2, "optB88-vdW": 0.41, "RPBE": 0.65, "range": "0.45 eV, 114% of their mean size (0.21 eV without RPBE)", "signs": "agree"}, "rates": {"about": "By transition-state theory, at kT/h over the highest in free energy of the top and the two sides, with no tunnelling, diffusion or count of equivalent paths. Where two fragments meet, a constant is per site, and is to be multiplied by both coverages. The adsorbate's atoms vibrate harmonically on a rigid slab, with imaginary modes and those under 50 cm⁻¹ raised to that, which understates the entropy of what is loosely bound.", "°C": [200, 300, 400], "forward": {"rev-vdW-DF2_zero_point_change_to_the_top_eV": -0.15, "rev-vdW-DF2_prefactor_over_the_top_at_300_°C_per_s": "5.3e+11", "log10_rate_constant_per_s": {"rev-vdW-DF2": [1.8, 3.5, 4.8], "r²SCAN+rVV10": [2.3, 3.9, 5.1], "optB88-vdW": [0.7, 2.7, 4.0], "RPBE": [-2.5, 0.0, 1.8], "range": [4.8, 3.9, 3.3], "range_without_RPBE": [1.6, 1.2, 1.1]}}, "backward": {"rev-vdW-DF2_zero_point_change_to_the_top_eV": 0.0, "rev-vdW-DF2_prefactor_over_the_top_at_300_°C_per_s": "5.4e+12", "log10_rate_constant_per_s": {"rev-vdW-DF2": [4.6, 6.0, 7.0], "r²SCAN+rVV10": [3.7, 5.3, 6.4], "optB88-vdW": [4.5, 5.9, 7.0], "RPBE": [3.8, 5.3, 6.5], "range": [0.9, 0.7, 0.6], "range_without_RPBE": [0.9, 0.7, 0.6]}}}, "in_rev-vdW-DF2": {"apart": {"CH3CH(CH3)NCCH3*": "C to 1 Ni; N to 1 Al", "CH3CH(CH3)NCCH2*": "C to 1 Al; C to 1 Al and 1 Ni; N to 1 Al and 1 Ni", "H*": "H to 1 Al and 2 Ni"}, "along_the_path": {"before": {"eV_against_the_top_on_the_structures_mesh": -0.98, "parting_C1–H4_Å": 1.1, "bonded": "C to 2 Ni; N to 1 Al and 1 Ni"}, "top": {"eV_against_the_top_on_the_structures_mesh": 0.0, "parting_C1–H4_Å": 1.44, "bonded": "C to 1 Ni; H to 1 Ni; C to 1 Al and 1 Ni; N to 1 Al and 1 Ni"}, "after": {"eV_against_the_top_on_the_structures_mesh": -0.54, "parting_C1–H4_Å": 2.39, "bonded": "C to 1 Ni; H to 1 Al and 2 Ni; C to 1 Al and 1 Ni; N to 1 Al and 1 Ni"}}, "at_the_top": {"bonds_to_the_slab_Å": {"C1–Ni(s)": [2.16], "H4–Ni(s)": [1.58], "C5–Al(s)": [2.02], "C5–Ni(s)": [2.03], "N6–Al(s)": [1.95], "N6–Ni(s)": [2.03]}, "own_bonds_Å": {"C1–C5": 1.44, "C5–N6": 1.45, "N6–C7": 1.5, "C7–C9": 1.53, "C7–C13": 1.52}, "bader_charge_e": -1.44, "bader_charges_e": {"C1": -0.12, "C5": -0.38, "N6": -1.28, "C7": 0.32, "C9": 0.01, "C13": 0.02}, "work_function_eV": {"clean": 4.89, "with_it": 4.01}, "d_band_centre_of_the_bonded_atoms_when_clean_eV": -1.53, "largest_move_of_a_slab_atom_Å": 0.45, "wavenumbers_cm-1": "835i 65 80 105 202 205 222 241 264 278 348 372 394 443 487 563 673 784 868 893 919 929 974 1071 1096 1110 1114 1146 1196 1281 1332 1341 1361 1408 1425 1426 1444 1452 1665 2853 2934 2938 2974 2999 3001 3009 3014 3059", "structure_Å": "C1 0.00 0.00 2.13; H2 0.74 -0.41 2.83; H3 -0.50 0.90 2.51; H4 0.95 0.71 1.32; C5 -0.80 -0.91 1.36; N6 -0.45 -2.32 1.36; C7 -0.57 -3.08 2.65; H8 -0.55 -4.14 2.34; C9 0.60 -2.88 3.62; H10 0.55 -1.92 4.15; H11 1.57 -2.94 3.09; H12 0.58 -3.68 4.38; C13 -1.91 -2.82 3.34; H14 -1.99 -3.45 4.24; H15 -2.75 -3.08 2.67; H16 -2.01 -1.77 3.64; Ni(s) 0.38 0.04 0.01; Al(s) -2.30 -0.33 0.13; Al(s) 0.98 -2.66 0.08; Ni(s) -1.64 -2.95 -0.15"}}, "run_times": ["a search for a fragment's poses with the learned potential PET-MAD (80 atoms): 504 s on 16 vCPUs (AMD EPYC).", "a search for a step's saddles with the learned potential PET-MAD (80 atoms): 576 s on 16 vCPUs (AMD EPYC).", "rev-vdW-DF2 search for a saddle and its ends in our DFT code, with the learned potential PET-MAD choosing the steps, 2 runs (80 atoms): 452 to 619 s each on 16 vCPUs (AMD EPYC).", "rev-vdW-DF2 relaxation of a slab in our DFT code (64 atoms): 23 s on 16 vCPUs (AMD EPYC).", "rev-vdW-DF2 single point on a slab in our DFT code, with a search for lower electronic states, 3 runs (64 to 80 atoms): 12 to 226 s each on 16 vCPUs (AMD EPYC).", "r²SCAN+rVV10 single point on a slab in our DFT code, with a search for lower electronic states, 2 runs (64 to 80 atoms): 68 to 137 s each on 16 vCPUs (AMD EPYC).", "optB88-vdW single point on a slab in our DFT code, with a search for lower electronic states, 2 runs (64 to 80 atoms): 25 to 47 s each on 16 vCPUs (AMD EPYC).", "RPBE single point on a slab in our DFT code, with a search for lower electronic states, 2 runs (64 to 80 atoms): 17 to 36 s each on 16 vCPUs (AMD EPYC).", "searches for saddles and their ends with a learned potential, and not DFT (80 atoms): 16 s on one shared H100.", "rev-vdW-DF2 force constants of an adsorbate by finite differences in our DFT code, 3 runs (80 atoms): 382 to 491 s each on 16 vCPUs (AMD EPYC)."]}